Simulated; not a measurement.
{"formula": "Mn3Fe3(PO4)4", "space_group": "P2_1", "property": "band gap", "method": {"name": "HSE06, without phonons or spin–orbit coupling", "program": "dft", "known_error": "In our tests on 44 magnetic insulators of 3d metals, HSE06 missed the measured gap, mostly an edge of absorption, by 0.7 eV on average, and was usually too wide."}, "notes": ["The least direct gap is taken within one spin.", "Excitations within a partly filled d shell can absorb light far below this gap.", "Coordinates of k are in the reciprocal axes of the conventional cell.", "The remaining notes are on the crystal's structure and ground state.", "r²SCAN+U can choose the wrong magnetic order, or give one to a crystal that really has none."], "caution": "The crystal's structure or ground state is in some doubt; see the notes after the results.", "structure": {"cell": {"a": 6.271, "b": 11.28, "c": 8.862, "beta": 99.65}, "sites": [["Mn", "2a", 0.0794, 0, 0.2219], ["Mn", "2a", 0.3964, 0.5359, 0.5631], ["Mn", "2a", 0.4144, 0.8394, 0.7708], ["Fe", "2a", 0.123, 0.3056, 0.4257], ["Fe", "2a", 0.1307, 0.6157, 0.1351], ["Fe", "2a", 0.3711, 0.2248, 0.863], ["P", "2a", 0.0569, 0.3354, 0.103], ["P", "2a", 0.1389, 0.0572, 0.5908], ["P", "2a", 0.3623, 0.7822, 0.4065], ["P", "2a", 0.445, 0.5067, 0.8943], ["O", "2a", 0.0119, 0.4612, 0.0343], ["O", "2a", 0.0763, 0.2466, 0.9754], ["O", "2a", 0.0715, 0.4827, 0.4324], ["O", "2a", 0.1259, 0.1404, 0.7277], ["O", "2a", 0.1155, 0.7961, 0.8031], ["O", "2a", 0.1419, 0.13, 0.4428], ["O", "2a", 0.1597, 0.8567, 0.3629], ["O", "2a", 0.2381, 0.508, 0.7733], ["O", "2a", 0.2647, 0.3373, 0.2246], ["O", "2a", 0.3465, 0.9842, 0.6229], ["O", "2a", 0.3556, 0.7171, 0.5593], ["O", "2a", 0.3808, 0.0484, 0.1971], ["O", "2a", 0.3757, 0.6903, 0.2781], ["O", "2a", 0.4231, 0.3526, 0.5761], ["O", "2a", 0.4262, 0.5935, 0.0249], ["O", "2a", 0.4901, 0.3799, 0.9608]], "relaxed_in": "r²SCAN+U (U = 1.7 eV on Mn and 2.5 eV on Fe)", "starting_structure": "a calculated one from the Materials Project"}, "values": {"band_gap_eV": 3.95, "gap_type": "indirect, but nearly direct", "valence_top_at": "zone-boundary point k = (0.5, 0, 0)", "conduction_bottom_at": "Γ", "least_direct_gap_eV": 3.97, "least_direct_gap_at": "Γ", "sizes_of_the_largest_moments_within_atomic_spheres_μB": {"Mn": 4.18, "Fe": 3.43}}, "ground_state": {"method": "r²SCAN+U", "program": "dft", "energy_above_hull_meV_per_atom": 11, "band_gap_eV": 3.26, "magnetic_order": "ferrimagnetic", "kind_of_order_is_decided_in_this_method": false}, "notes_on_the_results": {"notes": ["Both edges belong to the majority spin.", "The remaining notes are on the crystal's structure and ground state.", "The magnetic order is undecided, since the lowest states are too close to rank with confidence."]}, "run_times": {"this_property": ["HSE06 single point with band energies (52 atoms, 12 k-points, bands at 8 k-points, spin-polarised): 2.9 min on 32 vCPUs (AMD EPYC)."]}}